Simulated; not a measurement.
{"formula": "BaAsSe3", "space_group": "P2_1/c", "property": "point defect", "of": {"defect": "S on Se's site", "site": ["Se", "4e", 0.1269, 0.1938, 0.9536]}, "method": {"name": "HSE06 supercell at one k-point, with the atoms held where r²SCAN+rVV10 left them after a search in PBEsol, and corrected for its size", "program": "VASP 6.6.1, with our DFT code for the band gap and the permittivities, and pydefect 0.10.1 for the correction"}, "notes": ["Charges from +2 to −2 were calculated, in a supercell of 60 atoms whose images lie 10.9 Å apart. There, at one mean-value k-point, away from Γ, VASP relaxed 19 defect structures with PBEsol, and then, with r²SCAN+rVV10, the best at each charge that the defect held. A relaxation stops, often at its first step in the second functional, once it is predicted to gain under 4 meV more in the first or 8 meV in the second, and that gain is counted. One that runs out of steps may have up to 50 meV left. The size correction (after Kumagai and Oba) uses a static permittivity of 9.6 to 11.0 by axis. Of three sites it is on the one that is lowest at a charge of 0, by 0.08 and 0.09 eV in PBEsol. Its other charges were started only there, and on another site its levels may differ.", "An electron that might trap itself beside it wasn't sought. Only the nearest neighbours are listed, so longer bonds may be left out.", "The remaining notes are on the crystal's structure and ground state.", "The gap in r²SCAN+rVV10 is typically 20 to 30% too narrow, by our tests."], "caution": "Some of these results are doubtful; see the notes after them.", "values": {"host_band_gap_eV": 2.42, "stable_charges": null, "transition_levels": [{"charges": "0/-2", "above_valence_band_eV": null, "below_conduction_band_eV": null}]}, "structure": {"cell": {"a": 7.187, "b": 8.158, "c": 12.392, "beta": 124.15}, "sites": [["Ba", "4e", 0.207, 0.1025, 0.2495], ["As", "4e", 0.1257, 0.614, 0.067], ["Se", "4e", 0.1269, 0.1938, 0.9536], ["Se", "4e", 0.2936, 0.7083, 0.965], ["Se", "4e", 0.3602, 0.5047, 0.2722]], "relaxed_in": "r²SCAN+rVV10", "starting_structure": "a calculated one from the Alexandria database"}, "ground_state": {"method": "r²SCAN+rVV10", "program": "our DFT code", "energy_above_hull_meV_per_atom": 11, "magnetic_order": "none"}, "notes_on_the_results": {"notes": ["VASP then ran HSE06 on two of the defect's structures and on the perfect cell, with the atoms held. Those are the states that were stable in r²SCAN or might become so, and the hybrid hasn't tested any other charge. The valence-band top is the perfect cell's highest level, moved by r²SCAN's step from its k-point to the true top, and the gap of 2.4 eV is HSE06's by our DFT code.", "The study in r²SCAN has these doubts. At a charge of −2, but for the move of the conduction-band bottom to HSE06's, electrons are bound hardly more deeply than in the perfect crystal, if at all, and may lie on the host. So that charge isn't counted. Whether a charge more negative than 0 is stable isn't known, since that turns on an energy that this method can't give. The hybrid ran only on its structures, so a level beside a charge of −2 isn't settled here either.", "As the Fermi level rises through the gap, the defect's charge seems to go from 0 to −2. (0/−2) isn't settled: at a charge of −1, its hole might trap itself in so polar a crystal, and no distortion that would trap it was calculated. Whatever that state's energy, the charges 0 and −2 cross 2.40 eV above the valence-band top and 0.01 eV below the conduction-band bottom. The charge of 0 may not be stable at all, since the state at a charge of −1 may lie lower. No positive state was found to be stable in the gap.", "Counting from the valence-band top, the study from r²SCAN+rVV10's energies, in the same gap, has (0/−2) unsettled at 2.23 eV. Not all of that study's levels are settled.", "At a charge of 0, it has 1 As at 2.16 Å, where Se had 1 As at 2.30 Å. At a charge of −2, it has 1 As at 2.22 Å, where Se had 1 As at 2.30 Å, and lies 0.3 Å off the site.", "HSE06 often makes so wide a gap too narrow, by a few tenths of an eV or, in the widest, by over 2 eV, so levels may lie further from one edge or both than is given, and one just inside the true gap may be missed."], "on_the_method": {"known_error": "This sort of defect wasn't checked systematically, but donors' levels deeper than 0.1 eV were 0.3 eV from measured ones on average, and anion vacancies' 0.5 eV."}}, "run_times": {"this_property": ["Our DFT code, r²SCAN single point (20 atoms, 24 k-points): 21 s on 4 vCPUs (AMD EPYC).", "Our DFT code, r²SCAN single point (20 atoms, 72 k-points): 15 s on 16 vCPUs (AMD EPYC).", "Our DFT code, r²SCAN single point with band energies, 4 runs (20 atoms): from 12 s (36 k-points, bands at 4 k-points) to 21 s (24 k-points, bands at 36 k-points) on 16 vCPUs (AMD EPYC), summing to 71 s.", "Our DFT code, HSE06 single point with band energies (20 atoms, 24 k-points, bands at 5 k-points): 5.6 min on 32 vCPUs (AMD EPYC).", "Our DFT code, r²SCAN DFPT Γ-point phonons, permittivity and Born charges with their ground state (20 atoms, 24 k-points, further k-points of its own for the field's response): 2.4 min on 16 vCPUs (AMD EPYC).", "pydefect, finite-size charge corrections, 18 runs: 2 to 3 s each on 4 vCPUs (AMD EPYC), summing to 44 s.", "Its runs, timed or not, include those on the perfect crystal, and the semilocal search for the defect's structures."]}}